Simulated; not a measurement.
{"step": "CHCHC* → C2H2* + C*", "face": "NiAl(100)", "about": "Part of a network of reactions for the thermal atomic layer deposition of NiAl on itself. The slab was cut from the crystal at rev-vdW-DF2's lattice (a = 2.881 Å), and is 8.6 Å thick, with its lowest 57% of atoms held and Al outermost. In rev-vdW-DF2 its surface energy is 26% above that of the lowest face that was tried, (110), at chemical potentials midway between those of the film's equilibria with its two neighbouring solids. In rev-vdW-DF2's tests of this slab with Cl, CO and an adatom, a finer k-mesh than the energies' moved an energy of adsorption by up to 0.02 eV (1.4%), a wider cell (where the site was the same) by 0.007 eV (0.4%), and more held layers by 0.03 eV (1.9%), where the percentages are of those energies' mean size.", "method": "Plane-wave PAW DFT in our DFT code. rev-vdW-DF2 made the structures and vibrations, from starts that learned potentials proposed, and r²SCAN+rVV10, optB88-vdW and RPBE are single points on those structures. optB88-vdW is close kin to rev-vdW-DF2, so their agreement shows little, and RPBE has no dispersion, so it binds large fragments too weakly. A star marks what is adsorbed. Each fragment is alone in its cell on a clean face, where a film that grows is crowded and rough. Energies are electronic, with no zero-point energy unless they say so. The slab is Al48Ni36, with its lowest 48 atoms held, in a cell of 1.00 nm² by 25 Å, with a dipole correction. Its k-mesh is 2×2 shifted for structures and 3×3 shifted for energies, which are extrapolated from a Gaussian smearing of 0.2 eV. Each energy had a search for lower electronic states. rev-vdW-DF2's also tested for a magnet, and the other methods have spin only where it found one. Wavenumbers are with the slab held still, so by the reduced mass the stretch of a bond to one of its atoms is too low, by up to about half where that atom is much the lighter. Reactants and products are each at their lowest found, and apart, from runs that aren't among those timed here. Atoms count as bonded within 1.22 times the sum of their covalent radii plus 0.1 Å, and hollows of different stacking aren't told apart.", "search": "The learned potential PET-MAD began 18 scans and 40 guesses with the bonds half made, and refined the lowest, which it also tried at 24 other places. Another learned potential climbed from 32 copies of the lowest tops. DFT tried 2 of the lowest paths, and a lower one may exist. Moves between sites and conformers are taken to be faster than the step. One calculator jumped between all these structures, which is the likely cause of any warning on its trajectory's energy.", "known_errors": ["Against 15 barriers of small molecules on Ru, Rh, Ir and NiAl, derived from measurements (three are those of functionals that match molecular beams, one of them RPBE), the mean absolute error was 0.41 eV (46% of the mean size) in rev-vdW-DF2, 0.50 (55%) in r²SCAN+rVV10, 0.35 (39%) in optB88-vdW and 0.16 (18%) in RPBE. On average rev-vdW-DF2 put the 7 from the gas 0.56 eV (77%) too low, the 5 splittings on the surface 0.29 eV (31%) too low and the 3 recombinations 0.28 eV (22%) too high. In rev-vdW-DF2, 29 differences between them of over 0.2 eV (0.87 on average) were 58% off, and 86% had the right sign. So rev-vdW-DF2 missed our pass mark (0.2 eV and 25%, with differences under 50% off and 85% right in sign). RPBE met it. Trends between faces are barely tested. No measured case had a halogen, a precursor or a large ligand, or was on Mo or a silicide.", "A random 162 steps were searched again on PET-MAD alone, about three times as hard and from another seed. In rev-vdW-DF2 its top was over 0.1 eV lower (about 14% of a typical barrier) in 24, and that much higher in 11. Only 10 of the lower ones were converged saddles that lead to the products, and those were at most 0.5 eV lower.", "As a test of the program alone, VASP made r²SCAN+rVV10 single points on the same structures for 1099 steps of smaller fragments without spin. Its barriers differed from our DFT code's by a mean 0.004 eV (0.6% of their mean size), and by at most 0.03."], "outcome": "The top is a saddle that was converged on DFT's forces, with a negative curvature along its mode. DFT relaxations from its two sides gave the structures before and after it. Those could stop at 0.05 eV/Å, so either may be a shelf and no true minimum.", "top_above_the_reactants_eV": {"rev-vdW-DF2": 0.97, "r²SCAN+rVV10": 0.99, "optB88-vdW": 0.96, "RPBE": 1.02, "range": "0.06 eV, 6% of their mean size (0.03 eV without RPBE)"}, "reaction_energy_eV": {"rev-vdW-DF2": -0.84, "r²SCAN+rVV10": -0.87, "optB88-vdW": -0.9, "RPBE": -0.83, "range": "0.07 eV, 8% of their mean size (0.06 eV without RPBE)", "signs": "agree"}, "rates": {"about": "By transition-state theory, at kT/h over the highest in free energy of the top and the two sides, with no tunnelling, diffusion or count of equivalent paths. Where two fragments meet, a constant is per site, and is to be multiplied by both coverages. The adsorbate's atoms vibrate harmonically on a rigid slab, with imaginary modes and those under 50 cm⁻¹ raised to that, which understates the entropy of what is loosely bound.", "°C": [200, 300, 400], "forward": {"rev-vdW-DF2_zero_point_change_to_the_top_eV": -0.07, "rev-vdW-DF2_prefactor_over_the_top_at_300_°C_per_s": "3.2e+12", "log10_rate_constant_per_s": {"rev-vdW-DF2": [2.9, 4.6, 5.8], "r²SCAN+rVV10": [2.7, 4.5, 5.7], "optB88-vdW": [3.0, 4.7, 5.9], "RPBE": [2.4, 4.2, 5.5], "range": [0.6, 0.5, 0.4], "range_without_RPBE": [0.3, 0.2, 0.2]}}, "backward": {"rev-vdW-DF2_zero_point_change_to_the_top_eV": 0.0, "rev-vdW-DF2_prefactor_over_the_top_at_300_°C_per_s": "6.9e+12", "log10_rate_constant_per_s": {"rev-vdW-DF2": [-6.5, -3.1, -0.7], "r²SCAN+rVV10": [-6.9, -3.4, -1.0], "optB88-vdW": [-7.0, -3.5, -1.1], "RPBE": [-6.8, -3.4, -1.0], "range": [0.5, 0.4, 0.4], "range_without_RPBE": [0.5, 0.4, 0.4]}}}, "in_rev-vdW-DF2": {"apart": {"CHCHC*": "C to 2 Al (×2)", "C2H2*": "C to 2 Al (×2)", "C*": "C to 4 Al and 1 Ni"}, "along_the_path": {"before": {"eV_against_the_top_on_the_structures_mesh": -0.33, "parting_C1–C2_Å": 1.55, "bonded": "C to 4 Al and 1 Ni; C to 2 Al (×2)"}, "top": {"eV_against_the_top_on_the_structures_mesh": 0.0, "parting_C1–C2_Å": 2.05, "bonded": "C to 4 Al and 1 Ni; C to 2 Al (×2)"}, "after": {"eV_against_the_top_on_the_structures_mesh": -1.1, "parting_C1–C2_Å": 3.31, "bonded": "C to 4 Al and 1 Ni; C to 2 Al (×2)"}}, "at_the_top": {"bonds_to_the_slab_Å": {"C1–Al(s)": [1.99, 2.0, 2.11, 2.22], "C1–Ni(s)": [2.14], "C2–Al(s)": [1.99, 2.37], "C4–Al(s)": [2.04, 2.04]}, "own_bonds_Å": {"C2–H3": 1.1, "C2–C4": 1.47, "C4–H5": 1.1}, "bader_charge_e": -3.96, "bader_charges_e": {"C1": -2.2, "C2": -0.63, "H3": 0.04, "C4": -1.18, "H5": 0.01}, "work_function_eV": {"clean": 4.22, "with_it": 4.15}, "d_band_centre_of_the_bonded_atoms_when_clean_eV": -1.98, "largest_move_of_a_slab_atom_Å": 0.43, "wavenumbers_cm-1": "216i 284 341 393 433 478 543 577 710 861 1003 1035 1183 2941 3008", "structure_Å": "C1 0.00 0.00 0.59; C2 1.21 1.30 1.62; H3 1.14 0.79 2.60; C4 0.73 2.69 1.57; H5 0.17 3.02 2.46; Ni(s) 0.16 0.13 -1.54; Al(s) 2.10 0.47 0.05; Al(s) -1.90 -0.29 0.03; Al(s) 0.48 -1.85 0.02; Al(s) -0.38 1.99 0.01; Al(s) 1.29 4.08 0.19"}}, "run_times": ["a search for a fragment's poses with the learned potential PET-MAD (89 atoms): 498 s on 16 vCPUs (AMD EPYC).", "a search for a step's saddles with the learned potential PET-MAD (89 atoms): 707 s on 16 vCPUs (AMD EPYC).", "rev-vdW-DF2 search for a saddle and its ends in our DFT code, with the learned potential PET-MAD choosing the steps (89 atoms): 807 s on 16 vCPUs (Intel Xeon).", "rev-vdW-DF2 relaxation of a slab in our DFT code (84 atoms): 53 s on 16 vCPUs (Intel Xeon).", "rev-vdW-DF2 single point on a slab in our DFT code, with a search for lower electronic states, 3 runs (84 to 89 atoms): 25 to 516 s each on 16 vCPUs (AMD EPYC, Intel Xeon).", "r²SCAN+rVV10 single point on a slab in our DFT code, with a search for lower electronic states, 2 runs (84 to 89 atoms): 114 to 214 s each on 16 vCPUs (AMD EPYC, Intel Xeon).", "optB88-vdW single point on a slab in our DFT code, with a search for lower electronic states, 2 runs (84 to 89 atoms): 37 to 118 s each on 16 vCPUs (AMD EPYC, Intel Xeon).", "RPBE single point on a slab in our DFT code, with a search for lower electronic states, 2 runs (84 to 89 atoms): 28 to 58 s each on 16 vCPUs (AMD EPYC, Intel Xeon).", "searches for saddles and their ends with a learned potential, and not DFT (89 atoms): 20 s on one shared H100.", "rev-vdW-DF2 force constants of an adsorbate by finite differences in our DFT code (89 atoms): 319 s on 16 vCPUs (AMD EPYC)."]}